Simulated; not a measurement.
{"formula": "La4FeGa3O12", "space_group": "P-1", "property": "magnetic ordering temperature, exchange couplings and magnons", "method": {"name": "r²SCAN+U (U = 2.5 eV on Fe) fit to collinear orders' energies, with a classical Monte Carlo", "program": "The DFT code and UppASD 6.0.2", "known_error": "On oxides and fluorides with a U it was mostly too low, and came within a quarter of the measured ordering temperature for 7 of 9 in our first test but only 1 of 11 in a second, where it gave 0.1 to 2 times the measured one, and it was far too high for a ferromagnetic iodide."}, "notes": ["These values belong to the calculated collinear order, which may well not be the real one, and another order would have others.", "The couplings are from the energies of collinear orders, with the relaxed crystal held. 14 runs were made, in cells of up to 40 atoms. The k-meshes have 16 to 24 points.", "The model leaves out anisotropy, which can hold a collinear order against a small gain.", "The Curie–Weiss temperature is much rougher than an ordering temperature, and can have the wrong sign where couplings compete.", "A coupling's neighbours are the number of such pairs that an atom of its first site has, on average.", "With the same couplings, quantum spins S would have mean-field and Curie–Weiss temperatures (S + 1)/S times as large as these classical ones.", "With a U the couplings and magnons may still be too strong. Classical spins order too low, which can hide that in the temperature.", "The remaining notes are on the crystal's structure and ground state.", "In our tests on oxides, the gap in r²SCAN with a U missed measured ones by 0.5 eV on average, and was about as often too wide as too narrow.", "r²SCAN+U can choose the wrong magnetic order, or give one to a crystal that really has none."], "caution": "Some of these results are doubtful; see the notes after them.", "values": {"neel_temperature_K": null, "mean_field_temperature_K": null, "curie_weiss_temperature_K": -61, "model_keeps_the_order": false, "magnon_bandwidth_meV": null, "mean_spins_with_what_they_induce_μB": {"Fe": 5.0}, "chief_couplings": [{"pair": "Fe–Fe", "distance_Å": 5.52, "neighbours": 2, "spins": "opposed", "J_meV": -2.98}, {"pair": "Fe–Fe", "distance_Å": 5.52, "neighbours": 2, "spins": "opposed", "J_meV": -2.58}, {"pair": "Fe–Fe", "distance_Å": 5.56, "neighbours": 2, "spins": "parallel", "J_meV": -2.39}]}, "structure": {"cell": {"a": 5.519, "b": 5.515, "c": 9.541, "alpha": 106.86, "beta": 90.21, "gamma": 119.52}, "sites": [["La", "2i", 0.1193, 0.2448, 0.3759], ["La", "2i", 0.3825, 0.7573, 0.1259], ["Fe", "1a", 0, 0, 0], ["Ga", "1f", 0.5, 0, 0.5], ["Ga", "2i", 0.2488, 0.4986, 0.7489], ["O", "2i", 0.0483, 0.6701, 0.8729], ["O", "2i", 0.1469, 0.2095, 0.8524], ["O", "2i", 0.1056, 0.7917, 0.396], ["O", "2i", 0.3544, 0.7899, 0.6447], ["O", "2i", 0.4005, 0.2115, 0.1054], ["O", "2i", 0.4497, 0.3245, 0.6243]], "relaxed_in": "r²SCAN+U (U = 2.5 eV on Fe)", "starting_structure": "a calculated one from the Materials Project"}, "ground_state": {"method": "r²SCAN+U", "program": "dft", "energy_above_hull_meV_per_atom": 8, "magnetic_order": "antiferromagnetic"}, "notes_on_the_results": {"notes": ["They are fitted to E = −Σ J e·e over pairs of unit vectors, so a positive J favours parallel spins. There are 4 couplings, out to 9.5 Å, which take in those of longer bonds. Of the couplings, 1 is too small to tell from none, and taken as none. The fit misses the energies by 0.09 meV per spin, where those energies span 11 meV per spin.", "All of one atom's couplings add up to: Fe +6.35 meV. In such a sum each counts as positive where it favours this order. In the model, parallel spins lie 11 meV per spin above this order, with the structure held.", "Cooled in UppASD, the model ends in a spiral or canted state, 0.85 meV per spin below this order. That gain is 21.1% of the cooled state's energy. In that state the Fe–Fe pairs at 5.52 Å that are opposed in this order have a mean cosine of −0.57, and the Fe–Fe pairs at 5.56 Å that are parallel in this order have a mean cosine of −0.35.", "In a classical Monte Carlo (UppASD) the cooled state orders at 9.3 K, against 31 K in mean field. Since that state isn't the collinear order that was calculated, neither of its temperatures is given as a value. In one direction its order has next to no stiffness, since its layers or chains are hardly coupled or since couplings cancel, and a lone layer or chain of such spins never quite orders. So the Monte Carlo's figure is only an estimate: the temperature at which the order spreads across the finite sample that was simulated, or across one of its layers. Whether and where the real crystal orders would depend on its anisotropy and on quantum fluctuations, which are left out."]}, "run_times": {"this_property": ["r²SCAN+U single point, 14 runs (40 atoms, spin-polarised): from 12 s (16 k-points) to 26 s (24 k-points) on 16 vCPUs (AMD EPYC), summing to 3.9 min.", "UppASD, classical Heisenberg Monte Carlo temperature scan with the model's ground state (2 spins and 6 couplings per cell, supercells of some thousands of spins): 90 s on 16 vCPUs (AMD EPYC).", "Together these used 86 vCPU-minutes."]}}